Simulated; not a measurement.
{"step": "AlCl* + H* → Al* + HCl*", "face": "RuAl(100)", "about": "Part of a network of reactions for the thermal atomic layer deposition of RuAl on itself. The slab was cut from the crystal at rev-vdW-DF2's lattice (a = 2.993 Å), and is 8.8 Å thick, with its lowest 57% of atoms held and Al outermost. In rev-vdW-DF2 it had the lowest surface energy of 8 endings of 5 low-index faces that aren't polar, each in its smallest cell, at chemical potentials midway between those of the film's equilibria with its two neighbouring solids. In rev-vdW-DF2's tests of this slab with Cl, CO and an adatom, a finer k-mesh than the energies' moved an energy of adsorption by up to 0.02 eV (0.9%), a wider cell (where the site was the same) by 0.02 eV (0.9%), and more held layers by 0.02 eV (1.2%), where the percentages are of those energies' mean size.", "method": "Plane-wave PAW DFT in our DFT code. rev-vdW-DF2 made the structures and vibrations, from starts that learned potentials proposed, and r²SCAN+rVV10, optB88-vdW and RPBE are single points on those structures. optB88-vdW is close kin to rev-vdW-DF2, so their agreement shows little, and RPBE has no dispersion, so it binds large fragments too weakly. A star marks what is adsorbed. Each fragment is alone in its cell on a clean face, where a film that grows is crowded and rough. Energies are electronic, with no zero-point energy unless they say so. The slab is Al48Ru36, with its lowest 48 atoms held, in a cell of 1.07 nm² by 27.5 Å, with a dipole correction. Its k-mesh is 2×2 shifted for structures and 3×3 for energies, which are extrapolated from a Gaussian smearing of 0.2 eV. Each energy had a search for lower electronic states. rev-vdW-DF2's also tested for a magnet, and the other methods have spin only where it found one. Wavenumbers are with the slab held still, so by the reduced mass the stretch of a bond to one of its atoms is too low, by up to about half where that atom is much the lighter. Reactants and products are each at their lowest found, and apart, from runs that aren't among those timed here. Atoms count as bonded within 1.22 times the sum of their covalent radii plus 0.1 Å, and hollows of different stacking aren't told apart.", "search": "The learned potential PET-MAD began 18 scans and 40 guesses with the bonds half made, and refined the lowest, which it also tried at 24 other places. Another learned potential climbed from 32 copies of the lowest tops. DFT tried 1 of the lowest paths, and a lower one may exist. Moves between sites and conformers are taken to be faster than the step. One calculator jumped between all these structures, which is the likely cause of any warning on its trajectory's energy.", "known_errors": ["Against 15 barriers of small molecules on Ru, Rh, Ir and NiAl, derived from measurements (three are those of functionals that match molecular beams, one of them RPBE), the mean absolute error was 0.41 eV (46% of the mean size) in rev-vdW-DF2, 0.50 (55%) in r²SCAN+rVV10, 0.35 (39%) in optB88-vdW and 0.16 (18%) in RPBE. On average rev-vdW-DF2 put the 7 from the gas 0.56 eV (77%) too low, the 5 splittings on the surface 0.29 eV (31%) too low and the 3 recombinations 0.28 eV (22%) too high. In rev-vdW-DF2, 29 differences between them of over 0.2 eV (0.87 on average) were 58% off, and 86% had the right sign. So rev-vdW-DF2 missed our pass mark (0.2 eV and 25%, with differences under 50% off and 85% right in sign). RPBE met it. Trends between faces are barely tested. No measured case had a halogen, a precursor or a large ligand, or was on Mo or a silicide.", "In all 26 whole reactions that were checked against tabulated enthalpies (of metal halides, carbonyls and RuO₄), all four methods put the way from the gaseous precursor to the film too far uphill, by a mean 1.6 to 1.9 eV a molecule (47% to 57% of the mean size). Their spread doesn't show this error, and how it's shared among the steps is unknown.", "A random 162 steps were searched again on PET-MAD alone, about three times as hard and from another seed. In rev-vdW-DF2 its top was over 0.1 eV lower (about 14% of a typical barrier) in 24, and that much higher in 11. Only 10 of the lower ones were converged saddles that lead to the products, and those were at most 0.5 eV lower.", "As a test of the program alone, VASP made r²SCAN+rVV10 single points on the same structures for 1099 steps of smaller fragments without spin. Its barriers differed from our DFT code's by a mean 0.004 eV (0.6% of their mean size), and by at most 0.03."], "outcome": "On the lowest proposed path DFT couldn't converge this step's saddle, so the barrier is only an estimate, which may be too high or too low. The top is no stationary point: DFT relaxed it with its reacting coordinates held where PET-MAD's path was highest, and with springs on any other bond within the adsorbate that was about to part. Its distances from the slab were held too, as a first relaxation slid away from that point or was otherwise unsound. ", "reaction_energy_eV": {"rev-vdW-DF2": 1.73, "r²SCAN+rVV10": 1.65, "optB88-vdW": 1.86, "RPBE": 1.58, "range": "0.28 eV, 16% of their mean size (0.21 eV without RPBE)", "signs": "agree"}, "in_rev-vdW-DF2": {"apart": {"AlCl*": "Al to 2 Al; Cl to 1 Al", "H*": "H to 1 Al", "Al*": "Al to 4 Al", "HCl*": "no bond to the slab"}, "at_the_top": {"bonds_to_the_slab_Å": {"Al1–Al(s)": [2.59, 2.62, 2.86, 2.97], "Al1–Ru(s)": [3.08], "Cl2–Al(s)": [2.52], "H3–Al(s)": [1.72]}, "own_bonds_Å": {"Al1–Cl2": 2.29}, "bader_charge_e": -1.26, "bader_charges_e": {"Al1": 0.24, "Cl2": -0.86, "H3": -0.64}, "work_function_eV": {"clean": 3.36, "with_it": 4.14}, "d_band_centre_of_the_bonded_atoms_when_clean_eV": -1.24, "largest_move_of_a_slab_atom_Å": 0.32, "wavenumbers_cm-1": "38i 85 103 144 183 362 425 638 1386", "structure_Å": "Al1 0.00 0.00 1.80; Cl2 -2.18 0.04 2.51; H3 -3.77 0.95 1.77; Ru(s) -0.10 0.16 -1.27; Al(s) -0.44 2.28 -0.04; Al(s) 1.96 0.60 0.17; Al(s) -2.21 -0.26 0.00; Al(s) 0.34 -1.93 0.11; Al(s) -4.55 1.36 0.30"}}, "notes": ["In rev-vdW-DF2, r²SCAN+rVV10, optB88-vdW, RPBE the top lies below the reactants or the products, so the barrier is only the rise to the higher of those."], "run_times": ["a search for a fragment's poses with the learned potential PET-MAD (86 atoms): 131 s on 16 vCPUs (AMD EPYC).", "a search for a step's saddles with the learned potential PET-MAD (87 atoms): 2,128 s on 16 vCPUs (AMD EPYC).", "rev-vdW-DF2 search for a saddle and its ends in our DFT code, with the learned potential PET-MAD choosing the steps, 2 runs (87 atoms): 273 to 1,756 s each on 16 vCPUs (AMD EPYC).", "rev-vdW-DF2 relaxation of a slab in our DFT code (84 atoms): 28 s on 16 vCPUs (AMD EPYC).", "rev-vdW-DF2 single point on a slab in our DFT code, with a search for lower electronic states, 3 runs (84 to 87 atoms): 16 to 294 s each on 16 vCPUs (AMD EPYC).", "r²SCAN+rVV10 single point on a slab in our DFT code, with a search for lower electronic states, 2 runs (84 to 87 atoms): 105 to 172 s each on 16 vCPUs (AMD EPYC).", "optB88-vdW single point on a slab in our DFT code, with a search for lower electronic states, 2 runs (84 to 87 atoms): 30 to 73 s each on 16 vCPUs (AMD EPYC).", "RPBE single point on a slab in our DFT code, with a search for lower electronic states, 2 runs (84 to 87 atoms): 25 to 41 s each on 16 vCPUs (AMD EPYC).", "searches for saddles and their ends with a learned potential, and not DFT (87 atoms): 24 s on one shared H100.", "rev-vdW-DF2 relaxation of a held top in our DFT code, with the learned potential PET-MAD choosing the steps (87 atoms): 284 s on 16 vCPUs (AMD EPYC).", "rev-vdW-DF2 force constants of an adsorbate by finite differences in our DFT code (87 atoms): 330 s on 16 vCPUs (AMD EPYC)."]}